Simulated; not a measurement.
{"formula": "Cu2RhSe2S", "space_group": "C2/m", "property": "plasma frequency and Fermi velocity", "method": {"name": "r²SCAN", "program": "The DFT code and BoltzTraP2 26.3.1", "known_error": "In our tests on 28 metals, its plasma frequencies missed the measured ones by 13% in the median and were mostly too high, most of all in the magnets Fe and FeSn, at 1.7 and 2.6 times the measured."}, "notes": ["BoltzTraP2 interpolated the bands from 663 irreducible k-points. The sums over the Fermi surface are at 300 K, without spin–orbit coupling. The plasma frequency is Drude's, unscreened. All electrons are taken to have one mean free path λ, which isn't calculated. Correlations that make electrons heavier are left out."], "values": {"plasma_frequency_eV": 2.0, "rms_fermi_velocity_1e5_m_per_s": 2.42, "resistivity_times_mean_free_path_1e-16_ohm_m2": 31.8, "lowest_plasma_frequency_eV": 1.05, "highest_plasma_frequency_eV": 2.94, "resistivity_times_mean_free_path_along_best_axis_1e-16_ohm_m2": 15.0, "resistivity_times_mean_free_path_along_worst_axis_1e-16_ohm_m2": 105}, "structure": {"cell": {"a": 18.042, "b": 3.65, "c": 6.683, "beta": 93.07}, "sites": [["Cu", "4i", 0.0292, 0, 0.174], ["Cu", "4i", 0.2956, 0, 0.5441], ["Rh", "4i", 0.3428, 0, 0.9457], ["Se", "4i", 0.2445, 0, 0.2073], ["Se", "4i", 0.4229, 0, 0.6377], ["S", "4i", 0.0961, 0, 0.8899]], "relaxed_in": "r²SCAN", "starting_structure": "a calculated one from the Open Quantum Materials Database"}, "ground_state": {"method": "r²SCAN", "program": "dft", "energy_above_hull_meV_per_atom": 107, "magnetic_order": "none"}, "notes_on_the_results": {"notes": ["The plasma frequency is 2.94 eV along b, 1.48 at 21° from [10−1] and 1.05 at 29° from [101], with a root mean square of 2.00. On their own k-mesh, these sums have 0.47 states per eV and atom at the Fermi level.", "The resistivity times λ is 15.0 × 10⁻¹⁶ Ω m² along b, 55.0 at 22° from [10−1] and 105 at 28° from [101], with a harmonic mean of 31.8."]}, "run_times": {"this_property": ["r²SCAN single point with band energies, 5 runs (12 atoms, 225 k-points): from 30 s (bands at 104 k-points) to 70 s (bands at 663 k-points) on 16 vCPUs (Intel Xeon), summing to 3.7 min.", "BoltzTraP2, band interpolation and Boltzmann transport, 3 runs (12 atoms, 6 bands): from 2 s (266 irreducible k-points) to 4 s (663 irreducible k-points) on 4 vCPUs (AMD EPYC), summing to 9 s.", "Together these used 59 vCPU-minutes."]}}